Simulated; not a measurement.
{"formula": "MgGa2SiN4", "space_group": "I-42m", "property": "vacancy", "of": {"defect": "Ga vacancy", "ends_as": "Mg on Ga's site beside a vacancy of Mg", "charge": 0}, "method": {"name": "r²SCAN supercell, relaxed in a fixed cell", "program": "dft", "known_error": "In 25 pure metals the vacancy's energy was 0.3 eV from the measured one on average and up to 1.1 eV off, and five vacancies other than O's in compounds with a gap were 0.2 to 1.1 eV too low; no alloy or metallic compound was checked, and of magnetic compounds only two oxides, whose O vacancies were 0.3 and 0.9 eV too high."}, "notes": ["It is in a supercell of 96 atoms that repeats every 10.5 Å.", "In the compound the chemical potential of Ga is at most its element's, and wherever it is lower, the vacancy costs less by as much.", "Only the neutral defect was calculated, though in a crystal with a gap a charged one may cost less.", "The remaining notes are on the crystal's structure and ground state.", "The gap in r²SCAN is typically 20 to 30% too narrow, by our tests."], "caution": "Some of these results are doubtful; see the notes after them.", "structure": {"cell": {"a": 4.538, "c": 8.505}, "sites": [["Mg", "2a", 0, 0, 0], ["Ga", "4d", 0, 0.5, 0.25], ["Si", "2b", 0, 0, 0.5], ["N", "8i", 0.2211, 0.2211, 0.3793]], "relaxed_in": "r²SCAN", "starting_structure": "a calculated one from the Alexandria database"}, "values": {"formation_energy_with_its_atom_put_in_its_element_eV": 7.27, "the_same_with_no_atom_moved_eV": 8.03, "element_as": "α-Ga (space group Cmce)", "change_of_net_moment_muB": null}, "ground_state": {"method": "r²SCAN", "program": "dft", "energy_above_hull_meV_per_atom": 29, "magnetic_order": "none"}, "notes_on_the_results": {"notes": ["Relaxing moves the nearest atoms: 4 N by 0.08 Å outwards on average. One Mg atom moves into the empty site and leaves its own, so the defect is an antisite beside a vacancy of Mg. The distances that shorten by 0.4 Å or more, to under 3.6 Å, are 1 Mg–N from 3.52 to 2.02 Å, 1 Mg–N from 3.66 to 2.03 Å, 1 Mg–N from 4.89 to 2.06 Å, 2 Mg–Mg from 5.33 to 3.11 Å, 1 Mg–Mg from 4.54 to 3.11 Å, 2 Ga–Mg from 5.50 to 3.22 Å and 4 more, which may include new bonds.", "It has a moment of 3.00 μB. A state with another net moment lies within 0.05 eV of this one, so its moment is unsure. The crystal's gap in r²SCAN is 3.32 eV, and the vacancy leaves 2.0 empty states in it, about 0.9 eV above the valence band, and 1.0 empty states in it, about 1.4 eV above the valence band. Its filled levels lie up to about 0.2 eV above the valence band.", "Many real oxides, nitrides and halides trap a hole on one or two anions beside a cation's vacancy, and a functional without exact exchange tends to spread it. So such a vacancy's empty levels may lie much deeper in the gap, and nothing here shows that it is a shallow acceptor.", "A learned potential (PET-OMat) gave DFT its first guess, and found no other low minimum by pushing the atoms around this vacancy. Three further starting structures for DFT had a new bond between two of the vacancy's anions, or one anion moved into the empty site. Those gave no clearly lower form. The potential also relaxed nearby atoms of other elements into the empty site. Only its lowest result was a further starting structure for DFT, with one Mg moved in from 3.1 Å away. That led to the lowest form. No run began with a new bond between the anions around the site that the Mg left, which might lower the form with the moved Mg. A form with the site still empty could persist behind a barrier, which wasn't calculated. Such a search can miss a still lower form. Also relaxed: the same site from its first guess, 0.09 eV higher (its largest move is N's 0.22 Å and its highest filled level lies about 0.4 eV above the valence band); the same site from a starting structure with an anion in the empty site, 2.03 eV higher (its largest move is N's 2.10 Å, its shortest new contact is N–N at 1.45 Å and its highest filled level lies about 0.8 eV above the valence band); the same site from a starting structure with bonded anions, 2.18 eV higher (its largest move is N's 1.35 Å, its shortest new contact is N–N at 1.41 Å and its highest filled level lies about 1.1 eV above the valence band); the same site from a starting structure with bonded anions, 2.76 eV higher. Part of that comparison is only on the relaxation's coarser k-points."]}, "run_times": {"this_property": ["The learned potential PET-OMat, relaxations of a supercell with a vacancy (95 atoms, 1 defect position): 80 s on 16 vCPUs (AMD EPYC).", "r²SCAN relaxation in a fixed cell, 8 runs (95 atoms, 8 k-points): from 35 s (4 steps) to 87 s (spin-polarised, 6 steps) on 16 vCPUs (AMD EPYC), summing to 8.2 min.", "r²SCAN single point, 12 runs (95 atoms, spin-polarised): from 34 s (8 k-points) to 1.9 min (18 k-points) on 16 vCPUs (AMD EPYC), summing to 11 min.", "r²SCAN single point, 9 runs: from 5 s (8 atoms, 96 k-points) to 14 min (95 atoms, 8 k-points, spin-polarised) on 4 vCPUs, summing to 51 min.", "r²SCAN single point (95 atoms, 18 k-points, spin-polarised): 4.3 min on 16 vCPUs (Intel Xeon).", "r²SCAN relaxation in a fixed cell, 4 runs (8 k-points): from 27 s (96 atoms, 5 steps) to 2.2 min (95 atoms, spin-polarised, 8 steps) on 16 vCPUs (Intel Xeon), summing to 5.5 min.", "Together these used 11 vCPU-hours.", "Its runs, timed or not, include those on the perfect crystal, but not any shared ones behind its element's energy.", "Besides those, the learned potential PET-OMat, relaxations with an atom of another element moved into the empty site: 15 min on 16 vCPUs (Intel Xeon), for 64 vacancies at once."]}}